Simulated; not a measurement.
{"material": "AuGa on GaN(0001)", "family": "contacts to nitride semiconductors", "design": {"semiconductor": "GaN", "face": "(0001)", "contact": "AuGa"}, "name": "AuGa on GaN(0001)", "semiconductor": "GaN", "semiconductor_face": "(0001)", "contact": "AuGa", "contact_structure": "relaxed from COD 9008926", "contact_space_group": "Pnma", "spin": "none, so any magnetic order is left out", "terminating_element": null, "segregated_element": null, "method": "Periodic cells of alternating semiconductor and contact, each with two interfaces and its own orientation of the contact, which takes the strain. The learned potential PET-MAD chose each cell's endings and arrangement. Our DFT code then relaxed all but the semiconductor's middle in r²SCAN (PAW, 480 eV). A barrier joins r²SCAN's Fermi level to the bulk's HSE06 band edges through the electrostatic potential in that middle, with spin–orbit coupling in the valence edge. It is the named face's, and the interface energy is the mean of that face's and the opposite one's. The interface energy is against the bulk semiconductor and the strained contact, whose strain energy is the learned potential's, at the chemical potentials given, which are in the middle of any range that is left free, and against the pure element for any added atoms. That with no reservoir has each cell at the potentials that favour it least, of those that the two crystals allow. A relaxation has settled once its forces are under 0.12 eV/Å and the next step promises under 0.03 eV, or once they are under 0.35 eV/Å and two steps have gained under 0.03 eV.", "check_against_measurements": {"summary": "This method failed its comparison with measurements on such contacts. Against published electron barriers of 13 contacts on GaN and AlN, it was 1.16 eV off (root mean square), though studies of n-type and p-type layers differ by more than that among themselves. Within one study, the difference between two contacts was 1.00 eV off, which is worse than the 0.42 eV of predicting none. AlGaN₂, BN, most compounds and interface energies are unchecked. That comparison came before the search was made to favour stoichiometric faces, and a rerun of most of its cases was still worse than predicting none. The calculated gaps of GaN and AlN are 3.15 and 5.61 eV, against a measured 3.43 (Liu et al., MRS Proceedings) and 6.02 (Physical Review B 82, 075208, 2010). So these values are this method's, and aren't known to be a real contact's.", "properties": {}}, "notes": ["on this polar face the barrier is rough, as the potential's slope in the semiconductor's middle is followed in a straight line to the face", "every interface is clean and at 0 K; the search lets the outer 3 to 4 Å of each crystal mix, which for a reactive metal can take up most or all of the contact, as that may be only 11 Å thick", "the search is short and can miss the lowest arrangement, and the barriers have no image lowering or band bending", "the k-mesh is shifted to leave out the zone's centre, so states at a band's very edge aren't sampled; a negative barrier means that the Fermi level lies in the band, and its size is rough", "VASP supplied the band edges' small steps from the k-mesh to the true extrema, and the spin–orbit shift", "in choosing the cells, any more or less N than a stoichiometric face has was priced at whichever end of the semiconductor's range of chemical potentials favours it least", "the search could add or remove outer atoms, so the element that meets the contact needn't be the one that usually ends this face"], "electron_barrier_eV": 1.14, "hole_barrier_eV": 2.01, "hse06_band_gap_eV": 3.15, "interface_energy_J_per_m2": 1.26, "interface_energy_with_no_reservoir_J_per_m2": 1.3, "values_are": "means over the cells", "cells_without_a_result": 0, "barrier_standard_error_eV": 0.19, "barrier_standard_error_is": "from the 0.27 eV by which such a contact's cells usually scatter", "chemical_potentials_against_the_elements_eV": {"Ga": -0.22, "N": -1.09, "Au": -0.22}, "cells": [{"contact_face": "(100)", "contact_strains_percent": [2.1, 0.4], "area_angstrom2": 70.4, "formula": "Au24Ga96N72", "electron_barrier_eV": 1.2, "hole_barrier_eV": 1.95, "interface_energy_J_per_m2": 1.18, "rough_electron_barrier_at_the_opposite_face_eV": 1.19, "k_mesh": [4, 2, 1], "largest_force_eV_per_angstrom": 0.076, "relaxation_settled": true, "thickest_mixed_layer_angstrom": 0.0, "contact_atoms": 48, "contact_atoms_over_3.6_angstrom_from_the_semiconductors": 31, "structure_from_the_learned_potential": {"lattice_angstrom": [[6.377, 0.0, 0.0], [0.0, 11.045, 0.0], [1.637, 1.984, 36.095]], "species": ["Ga", "Ga", "Ga", "Au", "Au", "Au", "Au", "Au", "Au", "Ga", "Ga", "Ga", "Ga", "Ga", "Ga", "N", "N", "N", "N", "N", "N", "N", "N", "Ga", "Ga", "Ga", "Ga", "Ga", "Ga", "Ga", "Ga", "N", "N", "N", "N", "N", "N", "N", "N", "Ga", "Ga", "Ga", "Ga", "Ga", "Ga", "Ga", "Ga", "N", "N", "N", "N", "N", "N", "N", "N", "Ga", "Ga", "Ga", "Ga", "Ga", "Ga", "Ga", "Ga", "N", "N", "N", "N", "N", "N", "N", "N", "Ga", "Ga", "Ga", "Ga", "Ga", "Ga", "Ga", "Ga", "N", "N", "N", "N", "N", "N", "N", "N", "Ga", "Ga", "Ga", "Ga", "Ga", "Ga", "Ga", "Ga", "N", "N", "N", "N", "N", "N", "N", "N", "Ga", "Ga", "Ga", "Ga", "Ga", "Ga", "Ga", "Ga", "N", "N", "N", "N", "N", "N", "N", "N", "Ga", "Ga", "Ga", "Ga", "Ga", "Ga", "Ga", "Ga", "N", "N", "N", "N", "N", "N", "N", "N", "Ga", "Ga", "Ga", "Ga", "Ga", "Ga", "Ga", "Ga", "N", "N", "N", "N", "N", "N", "N", "N", "Ga", "Ga", "Ga", "Ga", "Ga", "Ga", "Ga", "Ga", "Au", "Au", "Au", "Au", "Au", "Au", "Ga", "Ga", "Ga", "Ga", "Ga", "Ga", "Au", "Au", "Au", "Au", "Au", "Au", "Ga", "Ga", "Ga", "Ga", "Ga", "Ga", "Au", "Au", "Au", "Au", "Au", "Au", "Ga", "Ga", "Ga"], "cartesian_positions_angstrom": [[1.283, 1.447, -15.132], [1.225, 9.61, -15.056], [1.77, 5.505, -14.881], [3.942, 1.564, -14.313], [3.828, 9.397, -14.285], [0.008, 7.538, -14.224], [0.01, 3.471, -14.224], [0.448, 0.105, -13.04], [3.071, 5.52, -12.731], [1.9, 3.091, -12.643], [1.9, 7.922, -12.632], [2.972, 0.018, -12.623], [5.978, 5.498, -12.641], [4.509, 3.222, -12.54], [4.546, 7.795, -12.524], [6.39, 0.004, -10.798], [1.616, 2.778, -10.734], [3.183, 0.004, -10.725], [1.625, 8.266, -10.719], [6.359, 5.515, -10.707], [4.781, 8.246, -10.668], [4.777, 2.801, -10.674], [3.191, 5.532, -10.487], [4.815, 10.129, -10.149], [0.009, 1.83, -10.145], [1.567, 10.119, -10.096], [3.193, 1.848, -10.049], [0.023, 7.356, -10.049], [1.579, 4.61, -10.019], [4.785, 4.621, -9.948], [3.186, 7.367, -9.939], [4.79, 10.127, -8.169], [0.004, 1.84, -8.164], [1.594, 10.12, -8.14], [3.19, 1.838, -8.114], [0.012, 7.363, -8.105], [1.579, 4.596, -8.076], [3.19, 7.379, -8.027], [4.794, 4.601, -8.032], [6.377, 0.006, -7.496], [3.195, 11.034, -7.487], [1.585, 2.75, -7.463], [4.796, 2.744, -7.456], [4.799, 8.305, -7.456], [3.18, 5.518, -7.43], [1.589, 8.301, -7.436], [0.006, 5.531, -7.419], [0.0, 0.001, -5.538], [3.191, 11.04, -5.533], [1.594, 2.755, -5.515], [6.379, 5.528, -5.486], [4.786, 2.752, -5.511], [3.187, 5.521, -5.491], [1.592, 8.291, -5.499], [4.79, 8.291, -5.511], [4.787, 10.131, -4.87], [1.594, 10.133, -4.87], [6.379, 1.835, -4.866], [4.783, 4.597, -4.862], [3.19, 1.835, -4.871], [1.595, 4.597, -4.859], [6.378, 7.37, -4.856], [3.192, 7.368, -4.866], [4.783, 10.125, -2.917], [1.594, 10.125, -2.917], [6.377, 1.841, -2.917], [4.783, 4.602, -2.917], [3.188, 1.841, -2.917], [1.594, 4.602, -2.917], [6.377, 7.363, -2.917], [3.188, 7.363, -2.917], [0.0, 0.0, -2.277], [3.188, 11.045, -2.277], [1.594, 2.761, -2.277], [6.377, 5.522, -2.277], [4.783, 2.761, -2.277], [3.188, 5.522, -2.277], [1.594, 8.284, -2.277], [4.783, 8.284, -2.277], [0.0, 0.0, -0.32], [3.188, 11.045, -0.32], [1.594, 2.761, -0.32], [6.377, 5.522, -0.32], [4.783, 2.761, -0.32], [3.188, 5.522, -0.32], [1.594, 8.284, -0.32], [4.783, 8.284, -0.32], [4.783, 10.125, 0.32], [1.594, 10.125, 0.32], [6.377, 1.841, 0.32], [4.783, 4.602, 0.32], [3.188, 1.841, 0.32], [1.594, 4.602, 0.32], [6.377, 7.363, 0.32], [3.188, 7.363, 0.32], [4.783, 10.125, 2.277], [1.594, 10.125, 2.277], [6.377, 1.841, 2.277], [4.783, 4.602, 2.277], [3.188, 1.841, 2.277], [1.594, 4.602, 2.277], [6.377, 7.363, 2.277], [3.188, 7.363, 2.277], [0.0, 0.0, 2.917], [3.188, 11.045, 2.917], [1.594, 2.761, 2.917], [6.377, 5.522, 2.917], [4.783, 2.761, 2.917], [3.188, 5.522, 2.917], [1.594, 8.284, 2.917], [4.783, 8.284, 2.917], [0.003, -0.0, 4.878], [3.185, 11.044, 4.88], [1.591, 2.763, 4.877], [6.376, 5.522, 4.875], [4.783, 2.756, 4.879], [3.189, 5.52, 4.878], [1.588, 8.281, 4.874], [4.78, 8.286, 4.877], [4.784, 10.13, 5.501], [1.593, 10.118, 5.505], [6.38, 1.838, 5.507], [4.787, 4.598, 5.5], [3.183, 1.843, 5.502], [1.592, 4.603, 5.503], [6.372, 7.361, 5.503], [3.184, 7.366, 5.496], [3.178, 7.368, 7.457], [3.173, 1.848, 7.468], [4.792, 4.589, 7.464], [4.788, 10.14, 7.466], [1.592, 4.608, 7.47], [6.359, 7.359, 7.468], [1.593, 10.104, 7.473], [0.008, 1.834, 7.481], [4.778, 2.746, 8.079], [3.201, 5.526, 8.06], [4.767, 8.297, 8.072], [0.015, 11.038, 8.098], [3.18, 0.003, 8.073], [1.589, 2.778, 8.105], [6.374, 5.523, 8.099], [1.578, 8.26, 8.102], [3.236, 5.527, 10.006], [3.168, 0.013, 10.023], [4.744, 8.329, 10.027], [4.776, 2.714, 10.05], [6.373, 5.522, 10.078], [1.549, 8.219, 10.083], [0.046, 11.032, 10.094], [1.574, 2.807, 10.104], [0.001, 1.832, 10.694], [4.763, 10.163, 10.69], [4.792, 4.564, 10.687], [1.629, 4.668, 10.724], [1.633, 10.071, 10.718], [6.288, 7.359, 10.736], [3.19, 7.354, 10.739], [3.166, 1.833, 10.729], [2.535, 5.635, 12.96], [4.867, 7.413, 13.012], [2.544, 9.277, 12.992], [4.85, 11.058, 13.092], [4.843, 3.854, 13.132], [2.63, 1.913, 13.192], [0.15, 5.627, 13.612], [0.129, 9.242, 13.65], [0.092, 1.93, 13.693], [3.109, 7.44, 14.931], [3.001, 3.852, 14.96], [3.024, -0.002, 14.96], [5.539, 7.458, 16.011], [5.562, 0.05, 15.911], [5.54, 3.787, 15.938], [1.462, 5.68, 15.956], [1.504, 1.924, 15.954], [1.488, 9.213, 15.97], [4.015, 5.621, 17.052], [4.023, 9.283, 17.067], [4.1, 1.907, 16.964], [0.873, 3.845, 17.869], [0.873, 7.439, 17.973], [0.863, -0.018, 17.871], [4.709, 3.741, 18.958], [4.787, 7.443, 19.065], [4.692, 0.096, 18.974], [2.408, 5.643, 19.087], [2.403, 9.228, 19.095], [2.33, 1.908, 18.853], [6.239, 5.567, 20.03], [6.23, 9.336, 20.047], [6.362, 1.907, 19.939]]}, "structure_relaxed_in_r2scan": {"lattice_angstrom": [[6.377, 0.0, 0.0], [0.0, 11.045, 0.0], [1.722, 2.023, 36.132]], "species": ["Ga", "Ga", "Ga", "Au", "Au", "Au", "Au", "Au", "Au", "Ga", "Ga", "Ga", "Ga", "Ga", "Ga", "N", "N", "N", "N", "N", "N", "N", "N", "Ga", "Ga", "Ga", "Ga", "Ga", "Ga", "Ga", "Ga", "N", "N", "N", "N", "N", "N", "N", "N", "Ga", "Ga", "Ga", "Ga", "Ga", "Ga", "Ga", "Ga", "N", "N", "N", "N", "N", "N", "N", "N", "Ga", "Ga", "Ga", "Ga", "Ga", "Ga", "Ga", "Ga", "N", "N", "N", "N", "N", "N", "N", "N", "Ga", "Ga", "Ga", "Ga", "Ga", "Ga", "Ga", "Ga", "N", "N", "N", "N", "N", "N", "N", "N", "Ga", "Ga", "Ga", "Ga", "Ga", "Ga", "Ga", "Ga", "N", "N", "N", "N", "N", "N", "N", "N", "Ga", "Ga", "Ga", "Ga", "Ga", "Ga", "Ga", "Ga", "N", "N", "N", "N", "N", "N", "N", "N", "Ga", "Ga", "Ga", "Ga", "Ga", "Ga", "Ga", "Ga", "N", "N", "N", "N", "N", "N", "N", "N", "Ga", "Ga", "Ga", "Ga", "Ga", "Ga", "Ga", "Ga", "N", "N", "N", "N", "N", "N", "N", "N", "Ga", "Ga", "Ga", "Ga", "Ga", "Ga", "Ga", "Ga", "Au", "Au", "Au", "Au", "Au", "Au", "Ga", "Ga", "Ga", "Ga", "Ga", "Ga", "Au", "Au", "Au", "Au", "Au", "Au", "Ga", "Ga", "Ga", "Ga", "Ga", "Ga", "Au", "Au", "Au", "Au", "Au", "Au", "Ga", "Ga", "Ga"], "cartesian_positions_angstrom": [[1.242, 1.427, -15.149], [1.178, 9.584, -15.079], [1.738, 5.506, -14.87], [3.89, 1.628, -14.334], [3.768, 9.353, -14.292], [-0.0, 7.496, -14.196], [0.018, 3.484, -14.218], [0.505, 0.097, -13.02], [3.054, 5.527, -12.731], [1.918, 3.08, -12.665], [1.909, 7.931, -12.644], [3.045, 0.025, -12.626], [5.983, 5.483, -12.635], [4.504, 3.233, -12.546], [4.537, 7.81, -12.525], [6.394, 0.005, -10.796], [1.619, 2.782, -10.733], [3.192, 0.007, -10.715], [1.622, 8.265, -10.713], [6.352, 5.514, -10.695], [4.778, 8.245, -10.659], [4.773, 2.804, -10.671], [3.184, 5.536, -10.453], [4.82, 10.127, -10.153], [0.009, 1.836, -10.166], [1.572, 10.119, -10.109], [3.192, 1.853, -10.052], [0.022, 7.357, -10.06], [1.58, 4.611, -10.027], [4.773, 4.623, -9.95], [3.181, 7.363, -9.942], [4.792, 10.126, -8.16], [0.002, 1.839, -8.162], [1.594, 10.122, -8.138], [3.188, 1.839, -8.106], [0.01, 7.361, -8.098], [1.573, 4.593, -8.065], [3.188, 7.382, -8.016], [4.793, 4.599, -8.021], [6.378, 0.007, -7.504], [3.195, 11.034, -7.495], [1.582, 2.748, -7.469], [4.796, 2.743, -7.464], [4.798, 8.302, -7.461], [3.177, 5.517, -7.444], [1.586, 8.301, -7.444], [0.004, 5.529, -7.424], [0.001, 0.003, -5.534], [3.191, 11.041, -5.529], [1.592, 2.756, -5.51], [6.378, 5.53, -5.481], [4.786, 2.754, -5.507], [3.185, 5.522, -5.491], [1.59, 8.292, -5.495], [4.79, 8.292, -5.505], [4.786, 10.131, -4.876], [1.593, 10.133, -4.876], [6.378, 1.836, -4.872], [4.781, 4.599, -4.871], [3.189, 1.836, -4.878], [1.594, 4.598, -4.866], [6.377, 7.371, -4.861], [3.19, 7.368, -4.874], [4.783, 10.125, -2.917], [1.594, 10.125, -2.917], [6.377, 1.841, -2.917], [4.783, 4.602, -2.917], [3.188, 1.841, -2.917], [1.594, 4.602, -2.917], [6.377, 7.363, -2.917], [3.188, 7.363, -2.917], [0.0, 0.0, -2.277], [3.188, 11.045, -2.277], [1.594, 2.761, -2.277], [6.377, 5.522, -2.277], [4.783, 2.761, -2.277], [3.188, 5.522, -2.277], [1.594, 8.284, -2.277], [4.783, 8.284, -2.277], [0.0, 0.0, -0.32], [3.188, 11.045, -0.32], [1.594, 2.761, -0.32], [6.377, 5.522, -0.32], [4.783, 2.761, -0.32], [3.188, 5.522, -0.32], [1.594, 8.284, -0.32], [4.783, 8.284, -0.32], [4.783, 10.125, 0.32], [1.594, 10.125, 0.32], [6.377, 1.841, 0.32], [4.783, 4.602, 0.32], [3.188, 1.841, 0.32], [1.594, 4.602, 0.32], [6.377, 7.363, 0.32], [3.188, 7.363, 0.32], [4.783, 10.125, 2.277], [1.594, 10.125, 2.277], [6.377, 1.841, 2.277], [4.783, 4.602, 2.277], [3.188, 1.841, 2.277], [1.594, 4.602, 2.277], [6.377, 7.363, 2.277], [3.188, 7.363, 2.277], [0.0, 0.0, 2.917], [3.188, 11.045, 2.917], [1.594, 2.761, 2.917], [6.377, 5.522, 2.917], [4.783, 2.761, 2.917], [3.188, 5.522, 2.917], [1.594, 8.284, 2.917], [4.783, 8.284, 2.917], [0.002, 0.003, 4.87], [3.181, 11.048, 4.874], [1.588, 2.764, 4.87], [6.374, 5.523, 4.866], [4.781, 2.755, 4.873], [3.187, 5.521, 4.87], [1.585, 8.284, 4.864], [4.777, 8.29, 4.868], [4.782, 10.135, 5.506], [1.589, 10.12, 5.514], [6.378, 1.84, 5.519], [4.784, 4.597, 5.505], [3.179, 1.846, 5.512], [1.588, 4.602, 5.51], [6.368, 7.363, 5.505], [3.179, 7.367, 5.497], [3.169, 7.368, 7.441], [3.166, 1.851, 7.468], [4.787, 4.585, 7.454], [4.783, 10.148, 7.457], [1.585, 4.605, 7.463], [6.352, 7.358, 7.452], [1.586, 10.105, 7.469], [0.005, 1.836, 7.48], [4.774, 2.745, 8.101], [3.194, 5.526, 8.064], [4.757, 8.299, 8.072], [0.01, 11.039, 8.123], [3.173, 0.005, 8.09], [1.583, 2.778, 8.135], [6.366, 5.524, 8.107], [1.57, 8.257, 8.115], [3.225, 5.528, 9.991], [3.154, 0.021, 10.028], [4.722, 8.34, 10.0], [4.77, 2.716, 10.059], [6.359, 5.524, 10.064], [1.532, 8.216, 10.077], [0.034, 11.037, 10.104], [1.569, 2.81, 10.125], [-0.008, 1.838, 10.746], [4.744, 10.152, 10.707], [4.776, 4.578, 10.702], [1.612, 4.681, 10.731], [1.62, 10.067, 10.731], [6.262, 7.365, 10.744], [3.18, 7.355, 10.757], [3.167, 1.836, 10.754], [2.546, 5.656, 12.921], [4.885, 7.361, 12.962], [2.562, 9.29, 12.965], [4.864, 11.016, 13.094], [4.838, 3.848, 13.122], [2.663, 1.889, 13.222], [0.182, 5.584, 13.622], [0.146, 9.188, 13.648], [0.08, 1.908, 13.755], [3.163, 7.432, 14.903], [3.043, 3.866, 14.984], [3.088, -0.011, 15.015], [5.576, 7.505, 15.898], [5.598, 0.068, 15.903], [5.562, 3.748, 15.92], [1.504, 5.694, 15.92], [1.57, 1.919, 15.951], [1.555, 9.203, 15.911], [4.104, 5.68, 17.124], [4.083, 9.256, 17.164], [4.117, 1.904, 17.023], [0.877, 3.877, 17.865], [0.832, 7.457, 17.91], [0.878, -0.076, 17.873], [4.742, 3.764, 18.993], [4.812, 7.455, 19.131], [4.718, 0.096, 19.027], [2.378, 5.678, 19.069], [2.37, 9.189, 19.116], [2.283, 1.909, 18.861], [6.306, 5.619, 20.072], [6.277, 9.326, 20.119], [6.378, 1.928, 20.032]]}}, {"contact_face": "(001)", "contact_strains_percent": [2.9, 2.1], "area_angstrom2": 70.4, "formula": "Au23Ga98N72", "electron_barrier_eV": 1.09, "hole_barrier_eV": 2.07, "interface_energy_J_per_m2": 1.34, "rough_electron_barrier_at_the_opposite_face_eV": 1.2, "k_mesh": [4, 2, 1], "largest_force_eV_per_angstrom": 0.06, "relaxation_settled": true, "thickest_mixed_layer_angstrom": 0.0, "contact_atoms": 49, "contact_atoms_over_3.6_angstrom_from_the_semiconductors": 32, "structure_from_the_learned_potential": {"lattice_angstrom": [[6.377, 0.0, 0.0], [0.0, 11.045, 0.0], [2.247, 4.186, 36.626]], "species": ["Ga", "Ga", "Ga", "Au", "Au", "Au", "Au", "Au", "Au", "Ga", "Ga", "Ga", "Ga", "Ga", "Ga", "N", "N", "N", "N", "N", "N", "N", "N", "Ga", "Ga", "Ga", "Ga", "Ga", "Ga", "Ga", "Ga", "N", "N", "N", "N", "N", "N", "N", "N", "Ga", "Ga", "Ga", "Ga", "Ga", "Ga", "Ga", "Ga", "N", "N", "N", "N", "N", "N", "N", "N", "Ga", "Ga", "Ga", "Ga", "Ga", "Ga", "Ga", "Ga", "N", "N", "N", "N", "N", "N", "N", "N", "Ga", "Ga", "Ga", "Ga", "Ga", "Ga", "Ga", "Ga", "N", "N", "N", "N", "N", "N", "N", "N", "Ga", "Ga", "Ga", "Ga", "Ga", "Ga", "Ga", "Ga", "N", "N", "N", "N", "N", "N", "N", "N", "Ga", "Ga", "Ga", "Ga", "Ga", "Ga", "Ga", "Ga", "N", "N", "N", "N", "N", "N", "N", "N", "Ga", "Ga", "Ga", "Ga", "Ga", "Ga", "Ga", "Ga", "N", "N", "N", "N", "N", "N", "N", "N", "Ga", "Ga", "Ga", "Ga", "Ga", "Ga", "Ga", "Ga", "N", "N", "N", "N", "N", "N", "N", "N", "Ga", "Ga", "Ga", "Ga", "Ga", "Ga", "Ga", "Ga", "Au", "Au", "Ga", "Au", "Ga", "Au", "Au", "Ga", "Ga", "Ga", "Ga", "Ga", "Ga", "Au", "Au", "Au", "Au", "Au", "Au", "Ga", "Ga", "Ga", "Ga", "Ga", "Ga", "Au", "Au", "Au", "Au", "Au", "Au", "Ga", "Ga", "Ga"], "cartesian_positions_angstrom": [[3.814, 6.723, -15.302], [2.992, 2.421, -14.967], [3.978, 9.648, -15.068], [1.754, 4.734, -14.685], [4.899, 0.891, -14.22], [1.411, 9.776, -14.239], [4.845, 4.657, -14.118], [4.344, 7.934, -13.063], [1.658, 2.604, -12.815], [0.151, 5.82, -12.661], [5.194, 2.79, -12.546], [1.59, 7.998, -12.572], [3.061, 5.631, -12.586], [2.983, 0.232, -12.684], [0.273, 0.245, -12.582], [0.009, 5.534, -10.716], [4.827, 2.759, -10.662], [4.756, 8.262, -10.784], [3.19, 0.016, -10.754], [3.174, 5.509, -10.667], [1.586, 8.285, -10.654], [0.026, 0.011, -10.687], [1.59, 2.76, -10.581], [4.783, 10.097, -10.155], [4.797, 4.615, -10.054], [6.335, 7.384, -10.058], [1.578, 4.595, -10.025], [3.202, 1.854, -10.048], [3.201, 7.375, -10.034], [1.616, 10.123, -10.048], [0.028, 1.835, -9.965], [4.786, 4.606, -8.108], [4.786, 10.121, -8.17], [6.366, 7.37, -8.112], [3.206, 1.838, -8.102], [1.591, 4.61, -8.081], [3.191, 7.364, -8.097], [1.603, 10.128, -8.109], [6.377, 1.833, -8.049], [1.608, 2.761, -7.448], [4.78, 8.297, -7.464], [3.206, 11.041, -7.468], [3.19, 5.526, -7.45], [6.374, 5.533, -7.45], [1.591, 8.284, -7.463], [6.371, 11.028, -7.458], [4.784, 2.767, -7.44], [-0.001, -0.007, -5.512], [3.193, 11.042, -5.519], [1.599, 2.761, -5.504], [6.376, 5.525, -5.507], [4.784, 2.765, -5.5], [3.191, 5.523, -5.508], [1.594, 8.284, -5.516], [4.782, 8.288, -5.516], [4.783, 10.124, -4.863], [1.597, 10.124, -4.869], [6.38, 1.839, -4.868], [4.784, 4.605, -4.86], [3.191, 1.838, -4.865], [1.596, 4.603, -4.865], [6.376, 7.367, -4.867], [3.189, 7.366, -4.868], [4.783, 10.125, -2.917], [1.594, 10.125, -2.917], [6.377, 1.841, -2.917], [4.783, 4.602, -2.917], [3.188, 1.841, -2.917], [1.594, 4.602, -2.917], [6.377, 7.363, -2.917], [3.188, 7.363, -2.917], [0.0, 0.0, -2.277], [3.188, 11.045, -2.277], [1.594, 2.761, -2.277], [6.377, 5.522, -2.277], [4.783, 2.761, -2.277], [3.188, 5.522, -2.277], [1.594, 8.284, -2.277], [4.783, 8.284, -2.277], [0.0, 0.0, -0.32], [3.188, 11.045, -0.32], [1.594, 2.761, -0.32], [6.377, 5.522, -0.32], [4.783, 2.761, -0.32], [3.188, 5.522, -0.32], [1.594, 8.284, -0.32], [4.783, 8.284, -0.32], [4.783, 10.125, 0.32], [1.594, 10.125, 0.32], [6.377, 1.841, 0.32], [4.783, 4.602, 0.32], [3.188, 1.841, 0.32], [1.594, 4.602, 0.32], [6.377, 7.363, 0.32], [3.188, 7.363, 0.32], [4.783, 10.125, 2.277], [1.594, 10.125, 2.277], [6.377, 1.841, 2.277], [4.783, 4.602, 2.277], [3.188, 1.841, 2.277], [1.594, 4.602, 2.277], [6.377, 7.363, 2.277], [3.188, 7.363, 2.277], [0.0, 0.0, 2.917], [3.188, 11.045, 2.917], [1.594, 2.761, 2.917], [6.377, 5.522, 2.917], [4.783, 2.761, 2.917], [3.188, 5.522, 2.917], [1.594, 8.284, 2.917], [4.783, 8.284, 2.917], [-0.002, -0.007, 4.881], [3.188, 11.04, 4.88], [1.593, 2.76, 4.872], [6.372, 5.527, 4.875], [4.783, 2.764, 4.873], [3.187, 5.524, 4.875], [1.594, 8.284, 4.884], [4.779, 8.282, 4.882], [4.781, 10.12, 5.518], [1.594, 10.123, 5.513], [6.376, 1.834, 5.493], [4.78, 4.607, 5.5], [3.19, 1.836, 5.492], [1.591, 4.606, 5.494], [6.375, 7.368, 5.508], [3.187, 7.363, 5.512], [6.374, 1.828, 7.451], [3.194, 1.83, 7.447], [4.774, 4.614, 7.46], [3.185, 7.355, 7.482], [6.373, 7.37, 7.476], [4.779, 10.121, 7.491], [1.581, 4.608, 7.46], [1.593, 10.13, 7.486], [1.597, 2.755, 8.024], [6.369, 5.531, 8.093], [3.172, 5.515, 8.1], [1.593, 8.283, 8.102], [6.371, -0.0, 8.109], [3.189, 0.008, 8.114], [4.784, 2.766, 8.043], [4.777, 8.279, 8.113], [1.606, 2.734, 9.963], [4.793, 2.777, 9.985], [3.139, 5.497, 10.09], [6.374, 5.539, 10.067], [4.773, 8.274, 10.084], [1.595, 8.28, 10.064], [3.182, 0.031, 10.102], [6.366, 0.006, 10.107], [1.593, 10.122, 10.735], [1.543, 4.536, 10.67], [4.771, 4.59, 10.688], [3.208, 1.89, 10.682], [6.38, 1.874, 10.644], [6.379, 7.378, 10.761], [4.762, 10.122, 10.754], [3.177, 7.346, 10.729], [3.291, 2.867, 13.048], [4.679, 9.745, 13.255], [4.869, 5.361, 13.102], [0.371, 3.171, 12.915], [5.13, 1.153, 13.342], [0.117, 7.474, 13.326], [3.14, 7.378, 13.282], [1.573, 5.302, 13.752], [1.77, 9.695, 13.225], [1.751, 1.135, 14.121], [5.908, 3.386, 15.41], [6.362, 10.533, 15.374], [5.636, 6.53, 15.596], [3.632, 4.703, 15.329], [4.575, 8.877, 16.008], [3.849, 1.667, 15.829], [1.087, 5.09, 16.589], [1.747, 8.629, 15.658], [0.879, 1.529, 16.659], [3.287, 6.789, 16.933], [2.857, 10.606, 17.134], [2.887, 3.39, 17.528], [5.821, 5.386, 18.598], [5.746, 8.963, 18.326], [5.095, 1.483, 18.21], [1.291, 7.261, 18.504], [1.024, 11.063, 19.09], [0.77, 3.092, 19.12], [4.056, 7.052, 19.448], [4.08, 10.581, 19.613], [4.254, 3.635, 19.7], [2.184, 5.239, 20.28], [1.975, 8.932, 20.29], [2.665, 1.585, 20.459]]}, "structure_relaxed_in_r2scan": {"lattice_angstrom": [[6.377, 0.0, 0.0], [0.0, 11.045, 0.0], [2.336, 4.228, 36.594]], "species": ["Ga", "Ga", "Ga", "Au", "Au", "Au", "Au", "Au", "Au", "Ga", "Ga", "Ga", "Ga", "Ga", "Ga", "N", "N", "N", "N", "N", "N", "N", "N", "Ga", "Ga", "Ga", "Ga", "Ga", "Ga", "Ga", "Ga", "N", "N", "N", "N", "N", "N", "N", "N", "Ga", "Ga", "Ga", "Ga", "Ga", "Ga", "Ga", "Ga", "N", "N", "N", "N", "N", "N", "N", "N", "Ga", "Ga", "Ga", "Ga", "Ga", "Ga", "Ga", "Ga", "N", "N", "N", "N", "N", "N", "N", "N", "Ga", "Ga", "Ga", "Ga", "Ga", "Ga", "Ga", "Ga", "N", "N", "N", "N", "N", "N", "N", "N", "Ga", "Ga", "Ga", "Ga", "Ga", "Ga", "Ga", "Ga", "N", "N", "N", "N", "N", "N", "N", "N", "Ga", "Ga", "Ga", "Ga", "Ga", "Ga", "Ga", "Ga", "N", "N", "N", "N", "N", "N", "N", "N", "Ga", "Ga", "Ga", "Ga", "Ga", "Ga", "Ga", "Ga", "N", "N", "N", "N", "N", "N", "N", "N", "Ga", "Ga", "Ga", "Ga", "Ga", "Ga", "Ga", "Ga", "N", "N", "N", "N", "N", "N", "N", "N", "Ga", "Ga", "Ga", "Ga", "Ga", "Ga", "Ga", "Ga", "Au", "Au", "Ga", "Au", "Ga", "Au", "Au", "Ga", "Ga", "Ga", "Ga", "Ga", "Ga", "Au", "Au", "Au", "Au", "Au", "Au", "Ga", "Ga", "Ga", "Ga", "Ga", "Ga", "Au", "Au", "Au", "Au", "Au", "Au", "Ga", "Ga", "Ga"], "cartesian_positions_angstrom": [[3.709, 6.701, -15.214], [3.16, 2.644, -14.947], [3.933, 9.628, -15.05], [1.614, 4.752, -14.58], [4.831, 0.84, -14.206], [1.368, 9.833, -14.227], [4.849, 4.632, -14.131], [4.34, 7.924, -13.019], [1.62, 2.63, -12.808], [0.082, 5.905, -12.665], [5.23, 2.782, -12.547], [1.586, 7.994, -12.598], [3.046, 5.58, -12.6], [2.933, 0.286, -12.678], [0.248, 0.3, -12.579], [0.007, 5.541, -10.704], [4.827, 2.757, -10.658], [4.756, 8.264, -10.752], [3.182, 0.017, -10.752], [3.175, 5.51, -10.671], [1.588, 8.282, -10.661], [0.02, 0.01, -10.686], [1.595, 2.757, -10.557], [4.776, 10.099, -10.163], [4.796, 4.616, -10.07], [6.34, 7.386, -10.059], [1.574, 4.598, -10.038], [3.204, 1.855, -10.05], [3.197, 7.372, -10.046], [1.61, 10.117, -10.061], [0.028, 1.834, -9.966], [4.785, 4.603, -8.106], [4.784, 10.121, -8.158], [6.369, 7.368, -8.1], [3.206, 1.836, -8.09], [1.591, 4.609, -8.078], [3.188, 7.36, -8.093], [1.603, 10.126, -8.107], [6.378, 1.83, -8.04], [1.608, 2.761, -7.457], [4.778, 8.294, -7.475], [3.204, 11.039, -7.474], [3.19, 5.522, -7.46], [6.374, 5.529, -7.459], [1.592, 8.282, -7.471], [6.371, 11.024, -7.466], [4.785, 2.766, -7.447], [-0.001, -0.007, -5.509], [3.193, 11.043, -5.514], [1.6, 2.762, -5.501], [6.376, 5.526, -5.504], [4.784, 2.766, -5.497], [3.191, 5.524, -5.504], [1.594, 8.284, -5.512], [4.782, 8.289, -5.515], [4.783, 10.124, -4.87], [1.597, 10.124, -4.875], [6.38, 1.839, -4.876], [4.783, 4.606, -4.868], [3.191, 1.839, -4.871], [1.595, 4.604, -4.872], [6.375, 7.368, -4.874], [3.189, 7.366, -4.875], [4.783, 10.125, -2.917], [1.594, 10.125, -2.917], [6.377, 1.841, -2.917], [4.783, 4.602, -2.917], [3.188, 1.841, -2.917], [1.594, 4.602, -2.917], [6.377, 7.363, -2.917], [3.188, 7.363, -2.917], [0.0, 0.0, -2.277], [3.188, 11.045, -2.277], [1.594, 2.761, -2.277], [6.377, 5.522, -2.277], [4.783, 2.761, -2.277], [3.188, 5.522, -2.277], [1.594, 8.284, -2.277], [4.783, 8.284, -2.277], [0.0, 0.0, -0.32], [3.188, 11.045, -0.32], [1.594, 2.761, -0.32], [6.377, 5.522, -0.32], [4.783, 2.761, -0.32], [3.188, 5.522, -0.32], [1.594, 8.284, -0.32], [4.783, 8.284, -0.32], [4.783, 10.125, 0.32], [1.594, 10.125, 0.32], [6.377, 1.841, 0.32], [4.783, 4.602, 0.32], [3.188, 1.841, 0.32], [1.594, 4.602, 0.32], [6.377, 7.363, 0.32], [3.188, 7.363, 0.32], [4.783, 10.125, 2.277], [1.594, 10.125, 2.277], [6.377, 1.841, 2.277], [4.783, 4.602, 2.277], [3.188, 1.841, 2.277], [1.594, 4.602, 2.277], [6.377, 7.363, 2.277], [3.188, 7.363, 2.277], [0.0, 0.0, 2.917], [3.188, 11.045, 2.917], [1.594, 2.761, 2.917], [6.377, 5.522, 2.917], [4.783, 2.761, 2.917], [3.188, 5.522, 2.917], [1.594, 8.284, 2.917], [4.783, 8.284, 2.917], [-0.006, -0.004, 4.87], [3.184, 11.042, 4.87], [1.591, 2.762, 4.868], [6.371, 5.527, 4.867], [4.78, 2.765, 4.868], [3.182, 5.526, 4.866], [1.59, 8.285, 4.873], [4.778, 8.286, 4.872], [4.776, 10.124, 5.519], [1.589, 10.125, 5.515], [6.372, 1.836, 5.498], [4.776, 4.61, 5.505], [3.187, 1.837, 5.499], [1.588, 4.606, 5.5], [6.371, 7.366, 5.512], [3.184, 7.364, 5.512], [6.37, 1.83, 7.446], [3.19, 1.833, 7.447], [4.769, 4.615, 7.456], [3.181, 7.359, 7.464], [6.367, 7.364, 7.464], [4.77, 10.123, 7.479], [1.581, 4.602, 7.45], [1.584, 10.125, 7.471], [1.591, 2.755, 8.056], [6.369, 5.524, 8.106], [3.167, 5.52, 8.11], [1.588, 8.279, 8.105], [6.367, -0.003, 8.116], [3.175, 0.002, 8.12], [4.782, 2.771, 8.067], [4.772, 8.278, 8.116], [1.601, 2.742, 9.996], [4.795, 2.787, 10.002], [3.138, 5.515, 10.077], [6.368, 5.523, 10.06], [4.764, 8.28, 10.072], [1.588, 8.279, 10.048], [3.163, 0.02, 10.089], [6.357, 0.006, 10.088], [1.57, 10.113, 10.752], [1.555, 4.557, 10.725], [4.754, 4.608, 10.732], [3.21, 1.876, 10.68], [6.372, 1.865, 10.677], [6.369, 7.369, 10.738], [4.753, 10.131, 10.753], [3.167, 7.358, 10.733], [3.279, 2.963, 12.992], [4.666, 9.757, 13.233], [4.92, 5.282, 13.131], [0.429, 3.08, 12.98], [5.077, 1.178, 13.251], [0.132, 7.423, 13.261], [3.163, 7.399, 13.293], [1.643, 5.269, 13.696], [1.707, 9.729, 13.215], [1.961, 1.022, 14.214], [5.97, 3.41, 15.426], [6.027, 10.756, 15.37], [5.725, 6.67, 15.612], [3.726, 4.754, 15.375], [4.344, 8.873, 15.991], [4.022, 1.551, 15.837], [1.136, 5.138, 16.58], [1.477, 8.746, 15.597], [1.004, 1.509, 16.644], [3.365, 6.702, 17.06], [2.82, 10.592, 17.239], [2.954, 3.334, 17.466], [5.975, 5.473, 18.715], [5.485, 8.882, 18.355], [5.231, 1.462, 18.258], [1.245, 7.545, 18.223], [1.026, 11.048, 19.133], [0.88, 3.149, 19.073], [4.02, 7.002, 19.554], [4.065, 10.628, 19.706], [4.389, 3.554, 19.677], [2.43, 5.117, 20.453], [2.027, 8.852, 20.235], [2.654, 1.666, 20.428]]}}], "notes_on_the_results": {"notes": ["the search could add or remove atoms at the chemical potentials given, as if from a reservoir, and the interface energy includes what that gained; had the two crystals been their only source, with pure elements left over, the same cells would give 1.30 J/m², or less if those elements reacted in turn"]}, "run_times": ["structure search with the learned potential PET-MAD, 2 runs (192 to 193 atoms): 952 to 961 s each on 16 vCPUs (AMD EPYC).", "r²SCAN relaxation in our DFT code, 2 runs (192 to 193 atoms): 436 to 438 s each on 16 vCPUs (AMD EPYC).", "r²SCAN single point in our DFT code (192 atoms): 903 s on 16 vCPUs (AMD EPYC).", "r²SCAN single point in our DFT code (193 atoms): 213 s on 16 vCPUs (AMD EPYC)."]}